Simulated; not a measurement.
{"formula": "Sc3AsS2", "space_group": "P-3m1", "property": "plasma frequency and Fermi velocity", "method": {"name": "r²SCAN", "program": "The DFT code and BoltzTraP2 26.3.1", "known_error": "In our tests on 28 metals, its plasma frequencies missed the measured ones by 13% in the median and were mostly too high, most of all in the magnets Fe and FeSn, at 1.7 and 2.6 times the measured."}, "notes": ["BoltzTraP2 interpolated the bands from 1429 irreducible k-points. The sums over the Fermi surface are at 300 K, without spin–orbit coupling. The plasma frequency is Drude's, unscreened. All electrons are taken to have one mean free path λ, which isn't calculated. Correlations that make electrons heavier are left out."], "values": {"plasma_frequency_eV": 4.92, "rms_fermi_velocity_1e5_m_per_s": 6.11, "resistivity_times_mean_free_path_1e-16_ohm_m2": 13.2, "lowest_plasma_frequency_eV": 4.6, "highest_plasma_frequency_eV": 5.07, "resistivity_times_mean_free_path_along_best_axis_1e-16_ohm_m2": 12.4, "resistivity_times_mean_free_path_along_worst_axis_1e-16_ohm_m2": 15.2}, "structure": {"cell": {"a": 3.751, "c": 9.17}, "sites": [["Sc", "1a", 0, 0, 0], ["Sc", "2d", "1/3", "2/3", 0.3289], ["As", "1b", 0, 0, 0.5], ["S", "2d", "1/3", "2/3", 0.838]], "relaxed_in": "r²SCAN", "starting_structure": "a calculated one from the Open Quantum Materials Database"}, "ground_state": {"method": "r²SCAN", "program": "dft", "energy_above_hull_meV_per_atom": 13, "magnetic_order": "none"}, "notes_on_the_results": {"notes": ["The plasma frequency is 5.07 eV in the ab plane and 4.60 along c, with a root mean square of 4.92.", "The resistivity times λ is 12.4 × 10⁻¹⁶ Ω m² in the ab plane and 15.2 along c, with a harmonic mean of 13.2.", "The remaining notes are on the crystal's structure and ground state.", "Another structure of this formula, one from Alexandria in space group Immm, lies 7 meV per atom below the crystal."]}, "run_times": {"this_property": ["r²SCAN single point with band energies, 2 runs (6 atoms, 540 k-points): 11 s (bands at 78 k-points) and 14 s (bands at 202 k-points) on 4 vCPUs (AMD EPYC).", "r²SCAN single point with band energies, 5 runs (6 atoms, 540 k-points): from 7 s (bands at 320 k-points) to 16 s (bands at 1,429 k-points) on 16 vCPUs (AMD EPYC), summing to 46 s.", "BoltzTraP2, band interpolation and Boltzmann transport, 4 runs (6 atoms, 5 bands): from 8 s (78 irreducible k-points) to 16 s (1,429 irreducible k-points) on 4 vCPUs (Intel Xeon), summing to 42 s.", "Together these used 17 vCPU-minutes."]}}